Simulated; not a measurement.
{"formula": "Mg3CdS4", "space_group": "P-43m", "property": "surface energy and band edges", "of": {"face": "(3 3 1)", "terminations": ["4 S, with Mg3Cd at 0.33 Å beneath it as cut", "Mg3Cd, with 4 S at 0.33 Å beneath it as cut"]}, "method": {"name": "r²SCAN on a slab", "program": "dft"}, "notes": ["The cut breaks 6.3 Mg–S (2.45 Å) and 2.1 Cd–S (2.54 Å) bonds per nm², for the two new faces together.", "The slab's two sides differ, so its energy and stress are their means, and any pair of numbers is in the order of the terminations.", "The slab is bare and stoichiometric. A learned potential (PET-OMat) chose its cut.", "The remaining notes are on the crystal's structure and ground state.", "The gap in r²SCAN is typically 20 to 30% too narrow, by our tests."], "caution": "Some of these results are doubtful; see the notes after them.", "structure": {"cell": {"a": 5.714}, "sites": [["Mg", "3c", 0, 0.5, 0.5], ["Cd", "1a", 0, 0, 0], ["S", "4e", 0.2567, 0.2567, 0.2567]], "relaxed_in": "r²SCAN", "starting_structure": "a calculated one, made by putting other elements into a structure from the Materials Project or the Crystallography Open Database and relaxing it with the learned potential PET-OMat", "slab": {"atoms": 96, "thickness_A": 15.7, "surface_cell": {"a": 8.08, "b": 18.07, "gamma": 77.1}}}, "values": {"mean_surface_energy_J_per_m2": null, "ionisation_energy_eV": null, "electron_affinity_eV": null}, "ground_state": {"method": "r²SCAN", "program": "dft", "energy_above_hull_meV_per_atom": 24, "magnetic_order": "none"}, "notes_on_the_results": {"notes": ["As cut, the slab has an electric field inside, from a polar cut or from charge that passes between its sides, and it wasn't relaxed. Another termination of this face needn't have one. Such a field tilts a slab's levels, and makes its energy depend on its thickness. So its figures are unreliable, and none is given as a value."], "on_the_method": {"known_error": "None applies, since it gives no value."}}, "run_times": {"this_property": ["The learned potential PET-OMat, first guess at the structure, which DFT may not use (8 atoms): 9 s on 4 vCPUs (AMD EPYC).", "The learned potential PET-OMat, screening and relaxations of candidate slabs, 4 runs (at most 128 atoms): from 47 s (1 face) to 4.8 min (9 faces) on 16 vCPUs, summing to 7.5 min.", "r²SCAN single point, 16 runs: from 15 s (40 atoms, 4 k-points, cell with vacuum) to 3.4 min (96 atoms, 21 k-points, cell with vacuum) on 16 vCPUs (AMD EPYC), summing to 18 min.", "r²SCAN single point, 7 runs: from 5 s (8 atoms, 72 k-points) to 72 s (8 atoms, 1,176 k-points) on 4 vCPUs, summing to 2.6 min.", "r²SCAN relaxation in a fixed cell (24 atoms, 6 k-points, cell with vacuum, 5 steps): 39 s on 4 vCPUs (Intel Xeon 6975P-C).", "r²SCAN relaxation in a fixed cell, 5 runs (cell with vacuum): from 19 s (40 atoms, 6 k-points, 4 steps) to 2.0 min (80 atoms, 4 k-points, 10 steps) on 16 vCPUs (AMD EPYC), summing to 5.9 min.", "r²SCAN single point with band energies, 3 runs (cell with vacuum): from 48 s (40 atoms, 12 k-points, bands at 22 k-points) to 3.7 min (112 atoms, 4 k-points, bands at 12 k-points) on 16 vCPUs (AMD EPYC), summing to 6.0 min.", "r²SCAN single point with band energies, 2 runs (8 atoms, bands at 1 k-point): 5 s (32 k-points) and 6 s (54 k-points) on 4 vCPUs (AMD EPYC).", "HSE06 single point with band energies (8 atoms, 32 k-points, bands at 1 k-point): 7 s on 16 vCPUs (AMD EPYC).", "HSE06 single point, 3 runs (cell with vacuum): from 45 s (24 atoms, 6 k-points) to 2.0 min (80 atoms, 2 k-points) on 16 vCPUs (AMD EPYC), summing to 4.0 min.", "Together these used 11 vCPU-hours.", "These runs were for 6 cuts of its faces together."]}}